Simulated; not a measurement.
{"formula": "PbZrO3", "space_group": "Pbam", "property": "point defect", "of": {"defect": "interstitial Zr"}, "method": {"name": "r²SCAN supercell at one k-point, searched from several starting structures in PBEsol, corrected for its size, and set against HSE06's band edges", "program": "VASP 6.6.1, with our DFT code for the band edges and the permittivity, and pydefect 0.10.1 for the correction", "known_error": "This sort of defect wasn't checked systematically, but donors' levels deeper than 0.1 eV were 0.4 eV from measured ones on average, and anion vacancies' 0.6 eV; formation energies were 0.5 eV off for Schottky and Frenkel pairs, nearly all in halides, and a like calculation of neutral oxygen vacancies was 0.8 eV off."}, "notes": ["Charges from +5 to −4 were calculated, in a supercell of 80 atoms whose images lie 10.1 Å apart. There, at one mean-value k-point, away from Γ, VASP relaxed 102 defect structures with PBEsol, and then, with r²SCAN, the best at each charge that the defect held. A relaxation stops, often at its first step in the second functional, once it is predicted to gain under 4 meV more in the first or 8 meV in the second, and that gain is counted. One that runs out of steps may have up to 50 meV left. The size correction (after Kumagai and Oba) uses a static permittivity of 45 to 153 by axis.", "The band edges are HSE06's, by our DFT code, 3.9 eV apart. Aligned by the mean electrostatic potential, HSE06's valence-band top lies 0.44 eV below r²SCAN's, and its conduction-band bottom 0.14 eV above r²SCAN's, whose gap is 3.27 eV with the supercell's settings. These values leave out spin–orbit coupling, which narrows the ground state's gap by 0.29 eV. Unless it is said below, a deep level stays put while those edges move, so its depth changes by that edge's shift.", "Each charge's spin was chosen at a k-point that splits degenerate levels, and in PBEsol unless another came close there, so a higher one may be the true one. Only its likeliest places were calculated, so a lower one may have been missed. Only the nearest neighbours are listed, so longer bonds may be left out.", "The remaining notes are on the crystal's structure and ground state.", "The gap in r²SCAN is typically 20 to 30% too narrow, by our tests.", "With spin–orbit coupling a gap in r²SCAN is usually too narrow, so it needn't be nearer the real one than the gap without."], "caution": "Some of these results are doubtful; see the notes after them.", "values": {"stable_charges": null, "transition_levels": null, "formation_energy_with_fermi_level_at_valence_band_top_eV": null, "formation_energy_with_fermi_level_in_mid_gap_eV": null}, "structure": {"cell": {"a": 5.917, "b": 11.825, "c": 8.221}, "sites": [["Pb", "4g", 0.2027, 0.1302, 0], ["Pb", "4h", 0.1936, 0.1243, 0.5], ["Zr", "8i", 0.2397, 0.3762, 0.2504], ["O", "4e", 0, 0, 0.2964], ["O", "4f", 0, 0.5, 0.269], ["O", "4g", 0.1987, 0.9031, 0], ["O", "4h", 0.2233, 0.8444, 0.5], ["O", "8i", 0.0328, 0.2383, 0.2205]], "relaxed_in": "r²SCAN", "starting_structure": "a measured one from the Crystallography Open Database"}, "ground_state": {"method": "r²SCAN", "program": "our DFT code", "energy_above_hull_meV_per_atom": 34, "magnetic_order": "none"}, "notes_on_the_results": {"notes": ["The defect's levels aren't settled, since at a charge of −3 and −4 the whole cell rearranged. Started from the same rearrangement, the perfect supercell gains nothing that matters in PBEsol, so the rearrangement is the defect's own, and reaches too far for this cell.", "The study goes on without counting those runs of the defect, so none of the numbers below is settled. As the Fermi level rises through the gap, the defect's charge goes from +5 to +4, then +2, then 0, then −2, then −4. (+5/+4) lies 0.44 eV above the valence-band top and 3.41 eV below the conduction-band bottom. (+4/+2) lies 2.68 eV above the valence-band top and 1.18 eV below the conduction-band bottom. It takes more than one electron at once (negative U), and there the charge +3 lies 0.13 eV higher. (+2/0) lies 3.01 eV above the valence-band top and 0.85 eV below the conduction-band bottom. It takes more than one electron at once (negative U), and there the charge +1 lies 0.39 eV higher. (0/−2) lies 3.40 eV above the valence-band top and 0.46 eV below the conduction-band bottom. It takes more than one electron at once (negative U), and there the charge −1 lies 0.21 eV higher. (−2/−4) lies 3.68 eV above the valence-band top and 0.18 eV below the conduction-band bottom. It takes more than one electron at once, but there the charge −3 lies 0.10 eV higher, so near that a negative U isn't shown.", "At a charge of +4, it has 6 O at 2.02 to 2.36 Å, and one Pb atom has moved 1.0 Å away from it. At a charge of +5, with one unpaired electron and 63% of the atoms' spin on one Pb and three O, it has 6 O at 2.02 to 2.30 Å, and one Pb atom has moved 1.1 Å away from it. At a charge of +2, it has 6 O at 2.08 to 2.53 Å, and one Pb atom has moved 1.6 Å away from it. At a charge of 0, it has 5 O at 2.06 to 2.51 Å, and one Pb atom has moved 1.6 Å away from it. At a charge of −2, it has 5 O at 2.10 to 2.49 Å, and one Pb atom has moved 1.7 Å away from it.", "Formation energy, not settled: 3.94 eV with the Fermi level in mid-gap (−4.22 eV at the valence-band top and 6.33 eV at the conduction-band bottom), under the conditions of growth that favour the defect most, with a chemical potential, counted from the element at 0 K, of −6.23 eV for Zr, in equilibrium with elemental Pb, solid PbO from the Materials Project and solid ZrO₂ from the Materials Project. Under the conditions that favour it least, it costs 2.79 eV more. Where the energy is below zero, the defect would form until it had moved the Fermi level. These energies put the crystal 34 meV per atom above its competing phases of other formulas, so it is taken as level with them, which narrows the chemical potentials' range or fixes them.", "At a charge of +2 the defect can capture a hole from the valence-band top, which frees 2.55 eV. Its luminescence isn't settled, since its levels aren't, so these numbers are only for information. The atoms then move, by 4.3 amu^½ Å in mass-weighted distance, and give 0.68 eV to phonons, so the emission peaks at 1.87 eV. Of that relaxation, 0.27 eV is the correction for the cell's size, mostly for the ions' polarisation beyond it. The motion and its forces are only those within the cell. By the forces that set off that motion, the phonons' mean energy is 43 meV, and so the Huang–Rhys factor is 16. That makes the band 0.40 eV wide at half its height in the cold, and 0.49 eV at 300 K. The two states' parabolas cross 1.3 eV up, which is the classical barrier to capture without light. Any error in HSE06's gap passes into these energies. This capture is at the level (+3/+2), 2.55 eV above the valence-band top and 1.31 eV below the conduction-band bottom. That isn't among the levels above, since the state at a charge of +3 misses being stable by 0.13 eV where it comes nearest. In that state, with one unpaired electron and 63% of the atoms' spin on two Pb and one Zr, it has 6 O at 2.06 to 2.51 Å, and one Pb atom has moved 1.5 Å away from it.", "At a charge of +4, +2, 0, −2, −3 and −4 at least one starting structure didn't settle, or rearranged the whole cell, and is left out. Where Zr has a partly filled d or f shell, its levels are less sure, since r²SCAN misplaces such a shell. That near the conduction-band bottom, and at so high a charge, (−2/−4) may not lie in the gap at all, given the error of the correction for the cell's size. At a charge of +5 the correction for the cell's size is 1.6 eV. It takes the charge as a point, and hasn't been tested here at so high a charge, so what rests on that state is less sure than usual.", "These further numbers aren't settled. States at a charge of −3 and −4 aren't counted, since the whole cell rearranged. If they are counted, then by r²SCAN's own states, at +5, +4, +3, +2, +1, 0, −1, −2, −3 and −4, (−2/−4) lies 0.38 eV below the conduction-band bottom, and the uncounted state at a charge of −3 misses being stable by 0.24 eV.", "The remaining notes are on the crystal's structure and ground state.", "The ground state's band edges weren't searched for again with spin–orbit coupling, so its gap with that may be too wide."]}, "run_times": {"this_property": ["Our DFT code, r²SCAN single point (40 atoms, 16 k-points): 17 s on 4 vCPUs (AMD EPYC).", "Our DFT code, HSE06 single point with band energies (40 atoms, 18 k-points, bands at 5 k-points): 3.3 min on 32 vCPUs (AMD EPYC).", "Our DFT code, r²SCAN single point with band energies (40 atoms, 32 k-points, bands at 4 k-points): 9 s on 16 vCPUs (AMD EPYC).", "Our DFT code, r²SCAN DFPT Γ-point phonons, permittivity and Born charges with their ground state (40 atoms, 16 k-points, further k-points of its own for the field's response): 2.6 min on 16 vCPUs (AMD EPYC).", "Our DFT code, r²SCAN DFPT Γ-point phonons with their ground state (40 atoms, 72 k-points): 5.9 min on 16 vCPUs (AMD EPYC).", "pydefect, finite-size charge corrections, 103 runs: 2 to 4 s each on 4 vCPUs, summing to 4.8 min.", "Its runs, timed or not, include those on the perfect crystal, and any on an element, but not those behind its hull of competing phases."]}}